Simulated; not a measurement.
{"formula": "SrZn2MnF8", "space_group": "I-4", "property": "magnetic ground state among collinear orders", "method": {"name": "r²SCAN+U (U = 1.7 eV on Mn)", "program": "dft", "known_error": "On oxides and halides with a U in our tests, it told rightly whether a magnet has a net moment or is an antiferromagnet in 158 of 184, missed measured ordered moments by 0.3 μB on average, and gave an order to 10 of 11 that really have none. Its competing phases and elements may have used one too. Put on one zero, their energies agreed within 0.13 meV per atom in nine of ten, but about one magnetic run in fifty ended in another state."}, "notes": ["The moments are spins alone, and a site's is that within a sphere whose radius is about 0.4 of its atom's shortest bond.", "In our tests on five chlorides and bromides, the gap in r²SCAN with a U was up to 1.5 eV too narrow. We have tested no fluoride, whose gap may be several eV too narrow."], "caution": "Some of these results are doubtful; see the notes after them.", "values": {"magnetic_order": "ferromagnetic", "kind_of_order_is_decided_in_this_method": false, "net_moment_μB_per_formula_unit": 5.0, "magnetisation_T": 0.38, "site_moments_μB": {"Mn": 4.41}, "list_of_orders": [{"order": "spins opposed in half of the Mn–Mn pairs at 5.28 Å and half at 6.69 Å", "energy_meV_per_magnetic_atom": -0.1}, {"order": "spins opposed in none of the Mn–Mn pairs at 5.28 Å and all at 6.69 Å", "energy_meV_per_magnetic_atom": 0.0}, {"order": "spins opposed in all of the Mn–Mn pairs at 5.28 Å and half at 6.69 Å", "energy_meV_per_magnetic_atom": 0.0}, {"order": "parallel spins", "energy_meV_per_magnetic_atom": 0}]}, "structure": {"cell": {"a": 5.276, "c": 11.105}, "sites": [["Sr", "2a", 0, 0, 0], ["Zn", "2b", 0, 0, 0.5], ["Zn", "2c", 0, 0.5, 0.25], ["Mn", "2d", 0, 0.5, 0.75], ["F", "8g", 0.1612, 0.2614, 0.5934], ["F", "8g", 0.1925, 0.7601, 0.1695]], "relaxed_in": "r²SCAN+U (U = 1.7 eV on Mn)", "starting_structure": "a calculated one from the Alexandria database"}, "ground_state": {"method": "r²SCAN+U", "program": "dft", "energy_above_hull_meV_per_atom": 44}, "notes_on_the_results": {"notes": ["By their coarse meshes of k-points, the list's energies can be several meV off.", "The lowest orders that were compared lie within 1 meV per magnetic atom of each other, so in this method the crystal would order only below about 10 K, if at all, unless other pairs of spins couple more strongly.", "The magnetic order is undecided, since the lowest states are too close to rank with confidence. One of them has opposed spins and no net moment, and the values are for another.", "No state is clearly lower than this one, of those found from four collinear starts. The list's distances and energies, per Mn, are from rougher runs with fewer k-points, on the structure relaxed from parallel spins. With the full k-points, and relaxed only where that promised a gain, the best other state lies 0.1 meV per Mn lower. That is so slight that parallel spins are shown by convention. The gap depends on the order: in r²SCAN+U and on the same k-points, another state, with opposed spins and no net moment, has a gap that is 0.20 eV wider."]}}